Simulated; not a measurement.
{"formula": "BiCuTeO6", "space_group": "P2/c", "property": "band gap", "method": {"name": "HSE06, without phonons or spin–orbit coupling, but for the values that name the coupling", "program": "dft", "known_error": "In our tests on nine magnetic oxides of copper, HSE06's gap was always wider than the measured one, by 1.4 eV on average."}, "notes": ["Whether the gap is direct is judged in the zone of the magnetic cell, which is twice as large as the crystal's primitive cell and folds its bands.", "That is with the moments along c, and is only an estimate, since a magnet's band edges may be other states in the two methods.", "The remaining notes are on the crystal's structure and ground state.", "r²SCAN binds monovalent Cu in oxides too weakly against divalent Cu and the metal, by about 0.1 eV for each Cu atom in our test against measurement. So it makes Cu₂O unstable against CuO and Cu, though the real one is stable.", "r²SCAN can choose the wrong magnetic order, or give one to a crystal that really has none."], "caution": "The crystal's structure or ground state is in some doubt; see the notes after the results.", "structure": {"cell": {"a": 5.671, "b": 9.587, "c": 10.22, "beta": 115.92}, "sites": [["Bi", "2e", 0, 0.1407, 0.25], ["Bi", "2f", 0.5, 0.6634, 0.25], ["Cu", "4g", 0.2638, 0.3102, 0.0416], ["Te", "2e", 0, 0.4631, 0.25], ["Te", "2f", 0.5, 0.9921, 0.25], ["O", "4g", 0.2069, 0.4671, 0.1424], ["O", "4g", 0.2177, 0.3139, 0.374], ["O", "4g", 0.2408, 0.3954, 0.8731], ["O", "4g", 0.2483, 0.1444, 0.1354], ["O", "4g", 0.2838, 0.1473, 0.6247], ["O", "4g", 0.2993, 0.0033, 0.3629]], "relaxed_in": "r²SCAN", "starting_structure": "a guess, made by putting other elements into a known structure and scaling its cell"}, "values": {"band_gap_eV": 1.86, "gap_type": "direct", "least_direct_gap_eV": 1.86, "band_gap_with_spin_orbit_eV": 1.85, "sizes_of_the_largest_moments_within_atomic_spheres_μB": {"Cu": 0.73}}, "ground_state": {"method": "r²SCAN", "program": "dft", "energy_above_hull_meV_per_atom": 175, "band_gap_eV": 0.68, "band_gap_with_spin_orbit_eV": 0.66, "magnetic_order": "antiferromagnetic"}, "notes_on_the_results": {"notes": ["The gap with spin–orbit coupling is HSE06's, less the 0.01 eV that the coupling takes from the gap in r²SCAN on this structure.", "The coupling changes the ground state's gap by at most a third, and on average narrows its direct gaps by under a third of the least one, so the bands are taken not to be inverted by it.", "The remaining notes are on the crystal's structure and ground state.", "The crystal's relaxation began in space group P-31c with 18 atoms in the primitive cell, and didn't keep that symmetry.", "The ground state's band edges weren't searched for again with spin–orbit coupling, so its gap with that may be too wide."]}, "run_times": {"this_property": ["HSE06 single point with band energies (72 atoms, 6 k-points, bands at 1 k-point, spin-polarised): 88 s on 32 vCPUs (AMD EPYC)."]}}